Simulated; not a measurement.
{"formula": "CsTlZnF4", "space_group": "P2_1/m", "property": "spin–orbit splittings at the band edges", "method": {"name": "r²SCAN with spin–orbit coupling", "program": "dft", "known_error": "In our tests on 11 semiconductors with no atom heavier than tellurium, r²SCAN's split-off energies were typically 5% under the measured ones (in Carrier and Wei, arXiv:cond-mat/0403409), while its gaps are usually too narrow, and its spin splittings have had only one test against measurement (Sakano et al., arXiv:1205.3005)."}, "notes": ["The bands, and so the gap, were made self-consistent with spin–orbit coupling, with no atom moved.", "The crystal has an inversion, which with time reversal keeps every level twofold, so no band's spins are split.", "Coordinates of k are in the reciprocal axes of the conventional cell.", "The remaining notes are on the crystal's structure and ground state.", "Without spin–orbit coupling, the gap in r²SCAN of a halide of Tl or Pb is typically about 10% too narrow.", "With spin–orbit coupling a gap in r²SCAN is usually too narrow, so it needn't be nearer the real one than the gap without."], "structure": {"cell": {"a": 5.637, "b": 6.234, "c": 8.197, "beta": 103.51}, "sites": [["Cs", "2e", 0.193, 0.25, 0.1069], ["Tl", "2e", 0.8243, 0.25, 0.4788], ["Zn", "2e", 0.4163, 0.25, 0.7252], ["F", "2e", 0.3618, 0.25, 0.4833], ["F", "2e", 0.757, 0.25, 0.8123], ["F", "4f", 0.2749, -0.0041, 0.7862]], "relaxed_in": "r²SCAN", "starting_structure": "a calculated one from the Alexandria database"}, "values": {"r²SCAN_gap_without_the_coupling_eV": 4.03, "r²SCAN_gap_with_the_coupling_eV": 3.84, "valence_top_at": "near k = (0.47, 0.14, −0.42)", "conduction_bottom_at": "near k = (0.5, 0.29, 0)", "valence_spin_splitting_meV": 0, "valence_spin_splitting_coefficient_α_eV_Å": 0, "conduction_spin_splitting_meV": 0, "conduction_spin_splitting_coefficient_α_eV_Å": 0}, "ground_state": {"method": "r²SCAN", "program": "dft", "energy_above_hull_meV_per_atom": 65, "magnetic_order": "none"}, "notes_on_the_results": {"notes": ["Without the coupling, neither edge is a threefold level that lies clear of the other bands, so no split-off energy is given."]}, "run_times": {"this_property": ["r²SCAN+SOC single point with band energies (14 atoms, 36 k-points, with a search for the band edges over many further k-points): 17 s on 16 vCPUs (Intel Xeon)."]}}